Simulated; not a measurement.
{"formula": "Ba2Pt2In3", "space_group": "C2/m", "property": "orbital make-up of the electronic states", "method": {"name": "r²SCAN, with Löwdin's projections of the states", "program": "our DFT code", "known_error": "In our tests on 61 crystals, our DFT code and VASP agreed within 0.05 eV on a centre and 1 point on a share nine times in ten, but another choice of orbitals often changes a share by 10 to 60% of itself, and typically moves a centre by 0.1 eV, or by 0.3 for an early metal's d and 0.7 for a metal's p."}, "notes": ["Our DFT code projects the states on free atoms' orbitals, made orthogonal by Löwdin's method, and our own script averages over energy, so counts and shares are approximate.", "A shell's centre is the mean energy of the middle 80% of its filled states, over all its element's atoms, and its marks are the means around their 10% and 90% points. Its count includes its share of the bonds, so a formally empty shell has one too.", "Energies are from the Fermi level, and states are counted down to −12 eV, or −17 for Ba 5p, In 5s and In 5p. A shell may have gaps between its marks, so its centre is a mean and needn't be a level. Weight in a distant band can pull a mark far out, and the centre too.", "Densities of states are of both spins, and are converged to about 5%, except beside narrow peaks and in dips. Those at the Fermi level are averaged over about 0.1 eV, so beside a steep edge they take in its tail.", "The rest of the states lies in shells that aren't named, such as most elements' outer s, or in no orbital, as between the atoms. Most metals' empty p shells aren't projected on, so their neighbours' counts and shares take in part of that weight.", "The empty d shell of Ba is projected on for the shares, and not for the counts.", "The d shell of Ba is wide enough to take in part of the neighbours' states, so its weight at the Fermi level can be too high.", "These states are calculated without spin–orbit coupling, which would split Ba 5p, In 5p and Pt 5d."], "values": {"filled_shells": {"Ba 5p": {"electrons_per_atom": 5.9, "centre_eV": -13.96, "lower_mark_eV": -14.4, "upper_mark_eV": -13.5}, "Pt 5d": {"electrons_per_atom": 9.2, "centre_eV": -3.06, "lower_mark_eV": -4.2, "upper_mark_eV": -2.0}, "In 5s": {"electrons_per_atom": 1.3, "centre_eV": -5.6, "lower_mark_eV": -8.1, "upper_mark_eV": -1.5}, "In 5p": {"electrons_per_atom": 2.4, "centre_eV": -2.78, "lower_mark_eV": -7.5, "upper_mark_eV": -0.3}}, "states_at_the_fermi_level_per_eV_per_atom": 0.54, "mean_states_per_eV_per_atom_in_ranges_from_the_fermi_level": {"−1.5 to 0 eV": 0.46, "−0.3 to 0 eV": 0.59, "0 to 0.3 eV": 0.45, "0 to 1.5 eV": 0.55}, "shares_at_the_fermi_level_percent": {"In 5p": 44, "Ba 5d": 28, "Pt 5d": 14, "In 5s": 4, "the rest": 10}, "states_at_the_fermi_level_per_eV_per_atom_of_its_element": {"Ba 5d": 0.53, "Pt 5d": 0.26, "In 5s": 0.051, "In 5p": 0.56}}, "structure": {"cell": {"a": 11.973, "b": 4.476, "c": 8.152, "beta": 119.68}, "sites": [["Ba", "4i", 0.3613, 0, 0.2283], ["Pt", "4i", 0.3667, 0, 0.7917], ["In", "2a", 0, 0, 0], ["In", "4i", 0.1465, 0, 0.4362]], "relaxed_in": "r²SCAN", "starting_structure": "a calculated one from the Alexandria database"}, "ground_state": {"method": "r²SCAN", "program": "our DFT code", "energy_above_hull_meV_per_atom": 53, "magnetic_order": "none"}, "notes_on_the_results": {"notes": ["Within 1.5 eV of the Fermi level the density of states, per eV and atom and averaged over about 0.1 eV, is highest (0.71) at the upper end of that range. Within 1.5 eV of the Fermi level it is lowest (0.31) at −0.60 eV."]}, "run_times": {"this_property": ["Our DFT code, r²SCAN single point with density of states, 2 runs (7 atoms, 9×9×9 k-mesh, 17×17×17 k-mesh for the density of states): 64 to 93 s each on 16 vCPUs (AMD EPYC).", "Of these, the runs added for the analysis of the shells (methods run: r²SCAN) used 17 vCPU-minutes.", "Of these, the runs added for the analysis of the Fermi level (methods run: r²SCAN) used 25 vCPU-minutes.", "A calculation may also rest on runs that weren't added for it."]}}